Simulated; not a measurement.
{"formula": "LiVH4P4O14", "space_group": "P-1", "property": "Bader charges", "method": {"name": "r²SCAN+U+rVV10 (U = 1 eV on V), with Bader's analysis of the density", "program": "our DFT code", "known_error": "In our tests on over 100 crystals, our DFT code's and VASP's mean charges of an element differed by 0.01 e in the median, and by about 0.3 e at most, in perchlorates, where our DFT code's match a calculation with all the electrons."}, "notes": ["Sites are numbered by element in the order of the structure's list, and are given only where an element's atoms differ by 0.05 e or more.", "A Bader charge is not an oxidation state: in a salt it's usually smaller, and in an alloy it also counts how the atoms share the space.", "Our own script averages the atoms' charges, and gives any maximum of the density on a bond between two like atoms of a non-metal or metalloid to those atoms.", "The remaining notes are on the crystal's structure and ground state.", "In our tests on oxides, the gap in r²SCAN with a U missed measured ones by 0.5 eV on average, and was about as often too wide as too narrow.", "r²SCAN+U+rVV10 can choose the wrong magnetic order, or give one to a crystal that really has none."], "caution": "The crystal's structure or ground state is in some doubt; see the notes after the results.", "values": {"mean_charges_e": {"Li": 0.94, "V": 2.07, "H": 0.67, "P": 3.89, "O": -1.52}, "charges_of_unlike_sites_e": {"O1": -1.51, "O2": -1.56, "O3": -1.52, "O4": -1.47, "O5": -1.5, "O6": -1.61, "O7": -1.48}, "mean_basin_volumes_Å3": {"Li": 4.2, "V": 7.9, "H": 1.2, "P": 2.8, "O": 15.8}}, "structure": {"cell": {"a": 5.303, "b": 6.994, "c": 7.504, "alpha": 87.26, "beta": 80.33, "gamma": 65.51}, "sites": [["Li", "1a", 0, 0, 0], ["V", "1c", 0, 0.5, 0], ["H", "2i", 0.0415, 0.8189, 0.445], ["H", "2i", 0.3334, 0.0585, 0.6735], ["P", "2i", 0.3332, 0.2468, 0.3174], ["P", "2i", 0.3647, 0.6577, 0.226], ["O", "2i", 0.1246, 0.2922, 0.1891], ["O", "2i", 0.1692, 0.695, 0.0887], ["O", "2i", 0.2254, 0.2159, 0.5085], ["O", "2i", 0.2249, 0.8233, 0.3827], ["O", "2i", 0.3585, 0.3365, 0.848], ["O", "2i", 0.4254, 0.4366, 0.3155], ["O", "2i", 0.3818, 0.9395, 0.7597]], "relaxed_in": "r²SCAN+U+rVV10 (U = 1 eV on V)", "starting_structure": "a calculated one from the Materials Project"}, "ground_state": {"method": "r²SCAN+U+rVV10", "program": "our DFT code", "energy_above_hull_meV_per_atom": 13, "magnetic_order": "antiferromagnetic"}, "notes_on_the_results": {"notes": ["The remaining notes are on the crystal's structure and ground state.", "The crystal's relaxation moved far from the starting structure."]}, "run_times": {"this_property": ["Our DFT code, r²SCAN+U+rVV10 single point with Bader charges (48 atoms, 96 k-points, spin-polarised): 3.0 min on 16 vCPUs (Intel Xeon)."]}}